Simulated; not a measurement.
{"material": "amorphous Zr₀.₈Hf₀.₂O₁.₄₅N₀.₃₆ on SiGe", "family": "amorphous insulators on silicon, germanium and other cubic channels", "design": {"channel": "SiGe", "host": "Zr", "guest": "Hf", "share": 0.2, "nitrogen": 0.2}, "what": "one periodic stack of amorphous Zr₀.₈Hf₀.₂O₁.₄₅N₀.₃₆ and SiGe(001), with two interfaces", "formula": "Hf8Zr33Ge44N18O71Si44", "method": "A stack is periodic, with two abrupt interfaces on SiGe(001), and has no native oxide, interlayer, hydrogen or fixed charge. The insulator has just enough extra anions to take the electrons of the faces' cut bonds. The channel is an unstrained, ordered cell of eight atoms, and not a random alloy. The insulator was melted and quenched between the faces by the learned potential PET-MAD, with every mass set to 25 u, under restraints that keep the channel whole, its back bonds free of anions, the anions apart and the film unpolarised. Then r²SCAN relaxed it for up to about eight steps at one k-point, with the channel's inner planes held, and lined up the two sides by the potentials at their atoms. The insulator's edges are medians over 6 cells of the glass alone, which PET-MAD quenched and r²SCAN relaxed. They are from PBE0 with 1/ε∞ of exact exchange, in one snapshot of PET-MAD's zero-point and 300 K vibrations. The channel's edges are HSE06's at r²SCAN's lattice, with the valence edge raised as spin–orbit coupling raises r²SCAN's. The code is our DFT code, but for the channel's lattice and spin–orbit shift and the glass's ε∞, which are VASP's.", "check_against_measurements": {"summary": "This method failed its check, against internal photoemission from one group on 12 channels and photoemission from seven groups on silicon. Between channels, a change in the insulator's conduction edge over the channel's valence edge was 0.68 eV off (root mean square), where 0.5 was allowed and predicting no change gives 0.70. A change of insulator was 0.69 eV off for electrons, against 0.64, and 0.87 for holes, against 0.92. Without silica, both were about twice as far off as predicting no change. Against internal photoemission, the conduction edges of insulators other than silica lay 0.5 eV too low on silicon, on average, and 0.5 eV too high on germanium. Barriers for holes were 0.7 eV too high on average, and Al₂O₃'s and HfO₂'s on silicon 0.9 to 2.3 eV too high. Nine of the alloy channels weren't compared, SiGe among them. The channel's gap, which the barrier for electrons subtracts, is unchecked, as are the density, the permittivity and the bonds.", "properties": {}}, "caveats": ["The potential feels no long-range field, and it sets where the ions near the interface end up, and so the interface's dipole. Melting eight pairs again in r²SCAN moved their mean barriers by up to 0.7 eV, and the standard errors leave that out.", "A stack has a gap if r²SCAN gives it over 0.3 eV at its one k-point. The others are averaged in, and the mean is unsound if they are the majority.", "By our own rule, a cell is partly crystallised if its cations' strongest Bragg peak is over half a perfect crystal's. Glassy ones have 0.15 to 0.4 of it, and some lie between.", "The hybrid's gaps of these glasses can miss those of real films by about 2 eV either way. Silica's is 9.9 eV against a measured 8.9 (Afanas'ev and Stesmans, 2000)."], "this_stack": {"electron_barrier_ev": 1.748, "hole_barrier_ev": 1.822, "r2scan_gap_at_one_k_point_ev": 0.357}, "mean_of_all_stacks": {"electron_barrier_ev": 1.358, "hole_barrier_ev": 2.217, "percent_with_a_gap": 100.0}, "partly_crystallised": false, "strongest_bragg_peak_of_the_cations": 0.405, "mean_atom_of_the_channel_faces": {"bonds_to_insulator_anions": 1.938, "bonds_to_insulator_cations": 0.0, "bonds_along_the_face": 0.0, "share_with_under_four_bonds": 0.062}, "largest_force_left_ev_angstrom": 0.478, "quench_ps": 13.8, "structure_from_learned_potential": {"lattice_angstrom": [[11.106, 0.0, 0.0], [0.0, 11.106, 0.0], [0.0, 0.0, 29.912]], "sites_fractional": [["Si", 0.0002, 0.9826, 0.4691], ["Ge", 0.293, 0.2883, 0.4647], ["Si", 0.9838, 0.4885, 0.4706], ["Ge", 0.181, 0.7013, 0.4573], ["Si", 0.4931, 0.0041, 0.4699], ["Ge", 0.7608, 0.2802, 0.4554], ["Si", 0.4891, 0.5064, 0.459], ["Ge", 0.6846, 0.7108, 0.4757], ["Si", 0.1207, 0.3777, 0.4226], ["Ge", 0.3899, 0.1332, 0.4176], ["Si", 0.1215, 0.879, 0.4163], ["Ge", 0.3631, 0.6318, 0.4161], ["Si", 0.6163, 0.3892, 0.4117], ["Ge", 0.88, 0.1145, 0.4206], ["Si", 0.6009, 0.8637, 0.4228], ["Ge", 0.8704, 0.635, 0.4259], ["Si", 0.0034, 0.2463, 0.3741], ["Ge", 0.2514, 0.0063, 0.3729], ["Si", 0.9976, 0.7519, 0.3729], ["Ge", 0.2418, 0.4975, 0.3715], ["Si", 0.5064, 0.2521, 0.3689], ["Ge", 0.7389, 0.9934, 0.3755], ["Si", 0.4965, 0.747, 0.3707], ["Ge", 0.7548, 0.5105, 0.3716], ["Si", 0.1223, 0.125, 0.3249], ["Ge", 0.3778, 0.375, 0.3249], ["Si", 0.1223, 0.625, 0.3249], ["Ge", 0.3778, 0.875, 0.3249], ["Si", 0.6223, 0.125, 0.3249], ["Ge", 0.8778, 0.375, 0.3249], ["Si", 0.6223, 0.625, 0.3249], ["Ge", 0.8778, 0.875, 0.3249], ["Si", 0.0027, 0.0, 0.2785], ["Ge", 0.2472, 0.25, 0.2785], ["Si", 0.0027, 0.5, 0.2785], ["Ge", 0.2472, 0.75, 0.2785], ["Si", 0.5027, 0.0, 0.2785], ["Ge", 0.7472, 0.25, 0.2785], ["Si", 0.5027, 0.5, 0.2785], ["Ge", 0.7472, 0.75, 0.2785], ["Si", 0.1223, 0.375, 0.2321], ["Ge", 0.3778, 0.125, 0.2321], ["Si", 0.1223, 0.875, 0.2321], ["Ge", 0.3778, 0.625, 0.2321], ["Si", 0.6223, 0.375, 0.2321], ["Ge", 0.8778, 0.125, 0.2321], ["Si", 0.6223, 0.875, 0.2321], ["Ge", 0.8778, 0.625, 0.2321], ["Si", 0.0027, 0.25, 0.1856], ["Ge", 0.2472, 0.0, 0.1856], ["Si", 0.0027, 0.75, 0.1856], ["Ge", 0.2472, 0.5, 0.1856], ["Si", 0.5027, 0.25, 0.1856], ["Ge", 0.7472, 0.0, 0.1856], ["Si", 0.5027, 0.75, 0.1856], ["Ge", 0.7472, 0.5, 0.1856], ["Si", 0.1223, 0.125, 0.1392], ["Ge", 0.3778, 0.375, 0.1392], ["Si", 0.1223, 0.625, 0.1392], ["Ge", 0.3778, 0.875, 0.1392], ["Si", 0.6223, 0.125, 0.1392], ["Ge", 0.8778, 0.375, 0.1392], ["Si", 0.6223, 0.625, 0.1392], ["Ge", 0.8778, 0.875, 0.1392], ["Si", 0.0044, 0.0024, 0.0908], ["Ge", 0.2472, 0.2503, 0.0952], ["Si", 0.0045, 0.4988, 0.0888], ["Ge", 0.2485, 0.7483, 0.09], ["Si", 0.5097, 0.9961, 0.0927], ["Ge", 0.7512, 0.2472, 0.0896], ["Si", 0.5011, 0.5024, 0.0936], ["Ge", 0.7582, 0.7404, 0.0913], ["Si", 0.1332, 0.37, 0.0448], ["Ge", 0.3828, 0.13, 0.0521], ["Si", 0.12, 0.8732, 0.0434], ["Ge", 0.392, 0.632, 0.0439], ["Si", 0.6127, 0.3728, 0.0476], ["Ge", 0.8947, 0.1336, 0.0402], ["Si", 0.6426, 0.8774, 0.0476], ["Ge", 0.8851, 0.6206, 0.0368], ["Si", 0.0478, 0.233, 0.9917], ["Ge", 0.249, 0.0195, 0.0047], ["Si", 0.9902, 0.775, 0.9903], ["Ge", 0.2824, 0.478, 0.0005], ["Si", 0.481, 0.2587, 0.0009], ["Ge", 0.7811, 0.9879, 0.9962], ["Si", 0.5419, 0.7431, 0.0005], ["Ge", 0.7205, 0.4983, 0.9958], ["O", 0.3941, 0.0154, 0.8743], ["O", 0.7055, 0.5412, 0.5717], ["N", 0.0021, 0.0797, 0.7758], ["O", 0.9838, 0.1893, 0.6372], ["O", 0.1542, 0.7762, 0.6978], ["O", 0.8602, 0.4022, 0.4794], ["Hf", 0.4628, 0.8401, 0.6306], ["O", 0.7957, 0.1198, 0.6852], ["N", 0.6706, 0.8304, 0.7664], ["O", 0.5436, 0.1738, 0.9627], ["Zr", 0.9399, 0.4322, 0.7637], ["N", 0.0642, 0.1036, 0.8609], ["N", 0.8223, 0.8414, 0.629], ["O", 0.2069, 0.7585, 0.5125], ["O", 0.3222, 0.937, 0.5983], ["O", 0.3885, 0.7855, 0.7688], ["O", 0.5801, 0.9918, 0.6006], ["Zr", 0.2177, 0.0724, 0.9007], ["O", 0.6744, 0.3275, 0.6866], ["Hf", 0.8708, 0.8522, 0.5581], ["N", 0.1821, 0.8854, 0.8744], ["N", 0.7222, 0.0344, 0.9403], ["O", 0.0276, 0.5151, 0.5219], ["O", 0.3565, 0.9376, 0.692], ["Zr", 0.8749, 0.1708, 0.8185], ["O", 0.5159, 0.3082, 0.8867], ["N", 0.51, 0.8234, 0.9541], ["Zr", 0.3308, 0.8843, 0.8262], ["O", 0.7172, 0.3943, 0.9495], ["Zr", 0.5219, 0.308, 0.6351], ["O", 0.3864, 0.7189, 0.5815], ["Hf", 0.4564, 0.1796, 0.8418], ["O", 0.797, 0.3079, 0.7787], ["N", 0.8907, 0.8782, 0.9701], ["Zr", 0.5037, 0.9171, 0.7342], ["O", 0.5774, 0.5849, 0.7532], ["O", 0.4526, 0.3615, 0.7026], ["N", 0.9537, 0.7772, 0.8587], ["O", 0.945, 0.326, 0.7078], ["O", 0.5042, 0.2536, 0.7832], ["Zr", 0.788, 0.3856, 0.5537], ["O", 0.8429, 0.988, 0.8466], ["O", 0.9325, 0.8733, 0.4936], ["O", 0.2087, 0.6575, 0.8248], ["O", 0.2949, 0.0727, 0.7737], ["O", 0.0974, 0.5418, 0.7584], ["Zr", 0.5249, 0.5991, 0.5703], ["O", 0.6128, 0.0589, 0.4926], ["Zr", 0.2171, 0.7988, 0.5742], ["Zr", 0.6528, 0.1219, 0.5553], ["Zr", 0.1919, 0.9597, 0.7212], ["N", 0.4882, 0.4761, 0.6205], ["O", 0.7004, 0.2686, 0.5111], ["Hf", 0.0339, 0.9359, 0.8295], ["O", 0.0138, 0.3052, 0.947], ["N", 0.1678, 0.1588, 0.7051], ["Zr", 0.99, 0.1252, 0.5683], ["N", 0.8398, 0.5821, 0.7812], ["Zr", 0.0054, 0.7918, 0.6518], ["O", 0.6324, 0.6185, 0.8428], ["Zr", 0.7268, 0.9848, 0.6427], ["Zr", 0.4852, 0.5487, 0.6933], ["Zr", 0.7671, 0.6511, 0.6263], ["Zr", 0.7392, 0.6755, 0.7367], ["Zr", 0.3616, 0.2099, 0.7242], ["O", 0.9312, 0.5172, 0.8788], ["O", 0.6342, 0.8788, 0.8789], ["Hf", 0.8136, 0.8822, 0.906], ["O", 0.1718, 0.4519, 0.8721], ["Zr", 0.5697, 0.6944, 0.9042], ["O", 0.7584, 0.7087, 0.9089], ["Zr", 0.114, 0.7113, 0.8839], ["Zr", 0.6495, 0.2293, 0.7444], ["Zr", 0.1724, 0.2446, 0.6418], ["Zr", 0.0408, 0.5263, 0.5897], ["Zr", 0.2162, 0.4623, 0.805], ["O", 0.1355, 0.6727, 0.6137], ["N", 0.7039, 0.2719, 0.5996], ["O", 0.0212, 0.9586, 0.6859], ["O", 0.6027, 0.7288, 0.6067], ["O", 0.0477, 0.8886, 0.5878], ["O", 0.1726, 0.1348, 0.5889], ["O", 0.839, 0.2628, 0.8773], ["O", 0.6005, 0.8862, 0.6777], ["N", 0.0312, 0.332, 0.8121], ["O", 0.7304, 0.7751, 0.5268], ["O", 0.8861, 0.6799, 0.6854], ["Hf", 0.0107, 0.3623, 0.8833], ["O", 0.8816, 0.4599, 0.6192], ["O", 0.4663, 0.5534, 0.9143], ["O", 0.3535, 0.2184, 0.6496], ["O", 0.3863, 0.4782, 0.8341], ["O", 0.2386, 0.5093, 0.9462], ["O", 0.4831, 0.2015, 0.5739], ["O", 0.1445, 0.4118, 0.6225], ["O", 0.4356, 0.7537, 0.8547], ["O", 0.3848, 0.3515, 0.9759], ["O", 0.4245, 0.7072, 0.6744], ["O", 0.9221, 0.6767, 0.5866], ["Zr", 0.34, 0.1007, 0.5601], ["O", 0.3974, 0.4088, 0.4828], ["Zr", 0.6784, 0.2417, 0.9144], ["O", 0.3939, 0.9863, 0.5091], ["Zr", 0.8282, 0.3023, 0.6517], ["N", 0.5675, 0.5968, 0.4949], ["O", 0.3346, 0.0103, 0.9546], ["O", 0.3385, 0.5638, 0.7529], ["O", 0.2743, 0.2167, 0.5156], ["N", 0.8202, 0.0361, 0.5712], ["Zr", 0.979, 0.1281, 0.7093], ["Hf", 0.6687, 0.9527, 0.8169], ["Hf", 0.2067, 0.6957, 0.7548], ["O", 0.6142, 0.112, 0.8675], ["O", 0.6239, 0.6282, 0.9796], ["O", 0.9443, 0.2925, 0.5568], ["O", 0.5259, 0.1065, 0.716], ["O", 0.4964, 0.9897, 0.7998], ["N", 0.2799, 0.2205, 0.8633], ["N", 0.1622, 0.87, 0.7822], ["Zr", 0.1585, 0.1823, 0.8037], ["O", 0.7301, 0.0949, 0.7808], ["O", 0.1428, 0.1256, 0.9727], ["Zr", 0.3566, 0.4238, 0.9012], ["O", 0.0509, 0.0747, 0.5062], ["Zr", 0.5285, 0.9902, 0.9274], ["Zr", 0.4688, 0.623, 0.8055], ["Zr", 0.8229, 0.6307, 0.8485], ["O", 0.2629, 0.3147, 0.7696], ["O", 0.667, 0.5915, 0.6791], ["O", 0.0679, 0.7174, 0.9496]]}, "structure_after_r2scan": {"lattice_angstrom": [[11.106, 0.0, 0.0], [0.0, 11.106, 0.0], [0.0, 0.0, 29.912]], "sites_fractional": [["Si", 0.0042, 0.9867, 0.4722], ["Ge", 0.291, 0.2917, 0.4662], ["Si", 0.9811, 0.4839, 0.472], ["Ge", 0.1707, 0.6931, 0.462], ["Si", 0.4882, 0.0057, 0.472], ["Ge", 0.7569, 0.2777, 0.4564], ["Si", 0.4878, 0.5075, 0.4594], ["Ge", 0.6809, 0.7101, 0.4773], ["Si", 0.1191, 0.3791, 0.4231], ["Ge", 0.386, 0.134, 0.4186], ["Si", 0.1242, 0.8792, 0.4188], ["Ge", 0.3585, 0.6387, 0.4178], ["Si", 0.616, 0.3884, 0.4121], ["Ge", 0.8795, 0.1148, 0.4222], ["Si", 0.5984, 0.8649, 0.4239], ["Ge", 0.8701, 0.6327, 0.4269], ["Si", 0.0031, 0.246, 0.3751], ["Ge", 0.2502, 0.0047, 0.3737], ["Si", 0.9981, 0.7532, 0.3746], ["Ge", 0.2429, 0.4988, 0.3725], ["Si", 0.5048, 0.2514, 0.3698], ["Ge", 0.7391, 0.9926, 0.3765], ["Si", 0.4963, 0.7458, 0.3719], ["Ge", 0.7543, 0.5101, 0.3724], ["Si", 0.1223, 0.125, 0.3249], ["Ge", 0.3778, 0.375, 0.3249], ["Si", 0.1223, 0.625, 0.3249], ["Ge", 0.3778, 0.875, 0.3249], ["Si", 0.6223, 0.125, 0.3249], ["Ge", 0.8778, 0.375, 0.3249], ["Si", 0.6223, 0.625, 0.3249], ["Ge", 0.8778, 0.875, 0.3249], ["Si", 0.0027, 0.0, 0.2785], ["Ge", 0.2472, 0.25, 0.2785], ["Si", 0.0027, 0.5, 0.2785], ["Ge", 0.2472, 0.75, 0.2785], ["Si", 0.5027, 0.0, 0.2785], ["Ge", 0.7472, 0.25, 0.2785], ["Si", 0.5027, 0.5, 0.2785], ["Ge", 0.7472, 0.75, 0.2785], ["Si", 0.1223, 0.375, 0.2321], ["Ge", 0.3778, 0.125, 0.2321], ["Si", 0.1223, 0.875, 0.2321], ["Ge", 0.3778, 0.625, 0.2321], ["Si", 0.6223, 0.375, 0.2321], ["Ge", 0.8778, 0.125, 0.2321], ["Si", 0.6223, 0.875, 0.2321], ["Ge", 0.8778, 0.625, 0.2321], ["Si", 0.0027, 0.25, 0.1856], ["Ge", 0.2472, 0.0, 0.1856], ["Si", 0.0027, 0.75, 0.1856], ["Ge", 0.2472, 0.5, 0.1856], ["Si", 0.5027, 0.25, 0.1856], ["Ge", 0.7472, 0.0, 0.1856], ["Si", 0.5027, 0.75, 0.1856], ["Ge", 0.7472, 0.5, 0.1856], ["Si", 0.1223, 0.125, 0.1392], ["Ge", 0.3778, 0.375, 0.1392], ["Si", 0.1223, 0.625, 0.1392], ["Ge", 0.3778, 0.875, 0.1392], ["Si", 0.6223, 0.125, 0.1392], ["Ge", 0.8778, 0.375, 0.1392], ["Si", 0.6223, 0.625, 0.1392], ["Ge", 0.8778, 0.875, 0.1392], ["Si", 0.0036, 0.0021, 0.0909], ["Ge", 0.248, 0.2492, 0.0955], ["Si", 0.0044, 0.497, 0.0891], ["Ge", 0.249, 0.7467, 0.0907], ["Si", 0.5102, 0.994, 0.0935], ["Ge", 0.7518, 0.2463, 0.0903], ["Si", 0.5013, 0.5009, 0.0935], ["Ge", 0.7586, 0.7387, 0.0915], ["Si", 0.1326, 0.3687, 0.0448], ["Ge", 0.383, 0.1262, 0.0525], ["Si", 0.1186, 0.87, 0.0442], ["Ge", 0.3896, 0.6291, 0.0435], ["Si", 0.6112, 0.3666, 0.0481], ["Ge", 0.8909, 0.1313, 0.0396], ["Si", 0.6407, 0.8741, 0.048], ["Ge", 0.8833, 0.6157, 0.0363], ["Si", 0.0462, 0.2303, 0.993], ["Ge", 0.2478, 0.0145, 0.0064], ["Si", 0.9885, 0.7706, 0.9917], ["Ge", 0.2805, 0.4759, 0.0006], ["Si", 0.4787, 0.2547, 0.0009], ["Ge", 0.7787, 0.9821, 0.9962], ["Si", 0.5416, 0.7367, 0.0015], ["Ge", 0.717, 0.4888, 0.9961], ["O", 0.3924, 0.0093, 0.8765], ["O", 0.6995, 0.5372, 0.5722], ["N", 0.0062, 0.0586, 0.7771], ["O", 0.9846, 0.1675, 0.6426], ["O", 0.1572, 0.7854, 0.6997], ["O", 0.8598, 0.3941, 0.4817], ["Hf", 0.4781, 0.8448, 0.6249], ["O", 0.7903, 0.1254, 0.6875], ["N", 0.6724, 0.8203, 0.7642], ["O", 0.5389, 0.1706, 0.9621], ["Zr", 0.9497, 0.4264, 0.76], ["N", 0.0598, 0.1008, 0.8616], ["N", 0.8165, 0.8377, 0.632], ["O", 0.1982, 0.7519, 0.5174], ["O", 0.3261, 0.9393, 0.6014], ["O", 0.3808, 0.7652, 0.7725], ["O", 0.5866, 0.9794, 0.5963], ["Zr", 0.217, 0.0734, 0.9024], ["O", 0.7019, 0.3435, 0.686], ["Hf", 0.8668, 0.8518, 0.5593], ["N", 0.1808, 0.875, 0.8768], ["N", 0.7179, 0.0261, 0.9406], ["O", 0.0185, 0.5068, 0.5244], ["O", 0.3544, 0.9922, 0.7168], ["Zr", 0.8709, 0.1505, 0.8199], ["O", 0.5164, 0.3023, 0.8837], ["N", 0.5107, 0.8155, 0.9548], ["Zr", 0.3279, 0.8786, 0.8276], ["O", 0.7137, 0.3851, 0.9498], ["Zr", 0.5279, 0.302, 0.6418], ["O", 0.3837, 0.7156, 0.5846], ["Hf", 0.4437, 0.1679, 0.8405], ["O", 0.8387, 0.2662, 0.7649], ["N", 0.8893, 0.8726, 0.9708], ["Zr", 0.498, 0.87, 0.7329], ["O", 0.5782, 0.5803, 0.755], ["O", 0.476, 0.3659, 0.7087], ["N", 0.9562, 0.7619, 0.8618], ["O", 0.971, 0.3341, 0.6994], ["O", 0.5065, 0.2128, 0.7777], ["Zr", 0.7861, 0.3865, 0.5531], ["O", 0.8411, 0.9724, 0.8468], ["O", 0.9335, 0.8793, 0.4965], ["O", 0.2074, 0.6464, 0.8241], ["O", 0.2953, 0.0661, 0.8007], ["O", 0.1014, 0.5338, 0.7561], ["Zr", 0.5189, 0.5899, 0.5731], ["O", 0.6087, 0.0606, 0.4939], ["Zr", 0.2156, 0.8017, 0.5779], ["Zr", 0.6497, 0.1236, 0.5565], ["Zr", 0.1702, 0.9599, 0.7281], ["N", 0.484, 0.479, 0.6266], ["O", 0.6935, 0.2697, 0.5118], ["Hf", 0.0353, 0.923, 0.8331], ["O", 0.0124, 0.297, 0.947], ["N", 0.1611, 0.1586, 0.7169], ["Zr", 0.9959, 0.1159, 0.5736], ["N", 0.8406, 0.5638, 0.7831], ["Zr", 0.0, 0.7986, 0.6549], ["O", 0.633, 0.6092, 0.8435], ["Zr", 0.73, 0.9895, 0.6427], ["Zr", 0.481, 0.5476, 0.6966], ["Zr", 0.768, 0.6454, 0.6275], ["Zr", 0.7441, 0.6635, 0.7382], ["Zr", 0.3722, 0.1922, 0.7252], ["O", 0.9217, 0.4983, 0.8822], ["O", 0.6323, 0.8704, 0.8789], ["Hf", 0.8093, 0.8717, 0.9066], ["O", 0.1673, 0.4526, 0.8733], ["Zr", 0.5671, 0.6841, 0.9049], ["O", 0.7573, 0.6985, 0.91], ["Zr", 0.1197, 0.6996, 0.887], ["Zr", 0.6582, 0.2234, 0.7366], ["Zr", 0.1592, 0.2527, 0.652], ["Zr", 0.0398, 0.5324, 0.5916], ["Zr", 0.2157, 0.4524, 0.8051], ["O", 0.1322, 0.6788, 0.6173], ["N", 0.6984, 0.2743, 0.6001], ["O", 0.0043, 0.9588, 0.6908], ["O", 0.6028, 0.7218, 0.6064], ["O", 0.0458, 0.8995, 0.5906], ["O", 0.1748, 0.1455, 0.596], ["O", 0.8322, 0.2548, 0.8736], ["O", 0.5878, 0.9121, 0.6761], ["N", 0.0412, 0.3355, 0.8111], ["O", 0.7271, 0.778, 0.5276], ["O", 0.892, 0.6729, 0.6866], ["Hf", 0.0147, 0.3516, 0.8825], ["O", 0.8777, 0.4709, 0.6191], ["O", 0.4711, 0.5403, 0.9151], ["O", 0.3389, 0.241, 0.6579], ["O", 0.3843, 0.4682, 0.8349], ["O", 0.2408, 0.5104, 0.9461], ["O", 0.4789, 0.1915, 0.5815], ["O", 0.1346, 0.4144, 0.6254], ["O", 0.4342, 0.7422, 0.8568], ["O", 0.382, 0.3489, 0.9777], ["O", 0.4396, 0.7391, 0.6835], ["O", 0.9211, 0.6831, 0.5861], ["Zr", 0.332, 0.1067, 0.5623], ["O", 0.3951, 0.4123, 0.4835], ["Zr", 0.6706, 0.2369, 0.9118], ["O", 0.3876, 0.9907, 0.5111], ["Zr", 0.8422, 0.3009, 0.6468], ["N", 0.5651, 0.5966, 0.4959], ["O", 0.3306, 0.0027, 0.956], ["O", 0.3398, 0.555, 0.7504], ["O", 0.2729, 0.2281, 0.5187], ["N", 0.8183, 0.037, 0.5751], ["Zr", 0.9638, 0.135, 0.7156], ["Hf", 0.6618, 0.9427, 0.8157], ["Hf", 0.2064, 0.6888, 0.7555], ["O", 0.6043, 0.1012, 0.8665], ["O", 0.6227, 0.6209, 0.9815], ["O", 0.9332, 0.2855, 0.5696], ["O", 0.5445, 0.1519, 0.691], ["O", 0.4928, 0.9604, 0.7965], ["N", 0.2818, 0.2273, 0.8732], ["N", 0.1606, 0.8594, 0.7853], ["Zr", 0.152, 0.177, 0.8015], ["O", 0.7221, 0.088, 0.7828], ["O", 0.1417, 0.1217, 0.9759], ["Zr", 0.3523, 0.4123, 0.9016], ["O", 0.0562, 0.0776, 0.5098], ["Zr", 0.5261, 0.9832, 0.9276], ["Zr", 0.4679, 0.6116, 0.8083], ["Zr", 0.825, 0.6166, 0.8509], ["O", 0.2782, 0.3023, 0.774], ["O", 0.6646, 0.5984, 0.6805], ["O", 0.0686, 0.7104, 0.9525]]}, "definitions": "The barrier for holes is the channel's valence edge less the insulator's, and that for electrons is the insulator's conduction edge less the channel's. By our own rule, the glass's valence edge passes over one filled level for every 20 anions, which in oxides usually puts it 0.2 to 0.7 eV under the highest, and with nitrogen can put it further. Its conduction edge passes over up to as many empty levels that are spread over fewer than ten atoms.", "run_times": ["r²SCAN and HSE06 on the channel's crystal in our DFT code (8 atoms): 40 s on 16 vCPUs (AMD EPYC).", "melt, quench and vibrations of the glass with PET-MAD, 6 runs (99 atoms): 748 to 872 s each on 4 vCPUs (Intel Xeon).", "r²SCAN relaxation of the glass in our DFT code, 6 runs (99 atoms): 153 to 551 s each on 16 vCPUs (AMD EPYC, Intel Xeon).", "levels of the glass in our DFT code, once with HSE06 and twice with dielectric-dependent PBE0, 6 runs (99 atoms): 243 to 441 s each on 16 vCPUs (AMD EPYC).", "melt and quench of the insulator on the channel with PET-MAD, 10 runs (218 atoms): 1,100 to 1,561 s each on 16 vCPUs (AMD EPYC).", "r²SCAN relaxation of the stack in our DFT code, 10 runs (218 atoms): 206 to 440 s each on 16 vCPUs (AMD EPYC, Intel Xeon)."]}